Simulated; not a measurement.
{"formula": "Cu2Mo(NH3)4(CN)8", "space_group": "Fdd2", "property": "magnetic ground state among collinear orders", "method": {"name": "r²SCAN+rVV10", "program": "dft", "known_error": "On insulators without a U in our tests, it told rightly whether a magnet has a net moment or is an antiferromagnet in 124 of 135, missed measured ordered moments by 0.4 μB on average, and gave an order to 9 of 22 that really have none. Its competing phases and elements may have used any of our builds. Put on one zero, their energies agreed within 0.13 meV per atom in nine of ten, but about one magnetic run in fifty ended in another state."}, "notes": ["The moments are spins alone, and a site's is that within a sphere whose radius is about 0.4 of its atom's shortest bond.", "A label such as N1 counts that element's sites, in the structure's order.", "Without a U, the gap in r²SCAN+rVV10 of a compound with moments on an open d shell can be several times too narrow."], "caution": "Some of these results are doubtful; see the notes after them.", "structure": {"cell": {"a": 16.156, "b": 22.655, "c": 8.967}, "sites": [["Cu", "16b", 0.0656, 0.2079, -0.0015], ["Mo", "8a", 0, 0, 0.2179], ["C", "16b", 0.0143, 0.4414, 0.907], ["C", "16b", 0.0298, 0.0861, 0.1404], ["C", "16b", 0.0773, 0.4848, 0.5282], ["C", "16b", 0.1259, 0.0049, 0.2853], ["N", "16b", 0.018, 0.1737, 0.8094], ["N", "16b", 0.0247, 0.4112, 0.0105], ["N", "16b", 0.0511, 0.1306, 0.0891], ["N", "16b", 0.0549, 0.2588, 0.5696], ["N", "16b", 0.0938, 0.285, 0.8984], ["N", "16b", 0.1165, 0.4807, 0.4204], ["H", "16b", -0.0191, 0.2026, 0.7541], ["H", "16b", 0.0164, 0.3627, 0.3332], ["H", "16b", 0.0632, 0.1617, 0.7365], ["H", "16b", 0.07, 0.2885, 0.7936], ["H", "16b", 0.0708, 0.3195, 0.959], ["H", "16b", 0.094, 0.0411, 0.6376]], "relaxed_in": "r²SCAN+rVV10", "starting_structure": "a measured one from the Crystallography Open Database"}, "values": {"magnetic_order": "ferromagnetic", "kind_of_order_is_decided_in_this_method": false, "net_moment_μB_per_formula_unit": 2.0, "magnetisation_T": 0.057, "site_moments_μB": {"Cu": 0.68, "N1": 0.04, "N3": 0.04, "N5": 0.04, "N6": 0.03}}, "ground_state": {"method": "r²SCAN+rVV10", "program": "dft", "energy_above_hull_meV_per_atom": 269}, "notes_on_the_results": {"notes": ["The lowest orders that were compared lie within 1 meV per magnetic atom of each other, so in this method the crystal would order only below about 10 K, if at all, unless other pairs of spins couple more strongly.", "The magnetic order is undecided, since the lowest states are too close to rank with confidence. One of them has opposed spins and no net moment, and the values are for another.", "This is the lowest state found from eight collinear starts. With the full k-points, and relaxed only where that promised a gain, the best other state, in which the share of Cu–Cu pairs that are opposed is all at 5.31 Å and all at 5.96 Å, lies within 0.1 meV per Cu of it. The gap depends on the order: in r²SCAN+rVV10 and on the same k-points, another state, with opposed spins and no net moment, has a gap that is 0.06 eV wider."]}}